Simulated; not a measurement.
{"formula": "CuNi2O4", "space_group": "Fd-3m", "property": "magnetocrystalline anisotropy and orbital moments", "method": {"name": "r²SCAN with spin–orbit coupling, by second variation with a local stand-in for r²SCAN's exchange–correlation kernel in the spins' response", "program": "dft", "known_error": "On 20 ferromagnetic metals in our tests, given their measured structures and orders, it had the measured easy direction for 15 and the anisotropy constant within a factor of two for 10, but another order can reverse its sign."}, "notes": ["The finest k-mesh has 343 points, with 84 empty bands and a smearing of 0.1 eV.", "In the calculated order, spins are parallel out to 2.89 Å, and opposed in all of the Cu–Ni pairs at 3.38 Å and in none of the Cu–Cu pairs at 3.53 Å. The real crystal's pattern can be another.", "The remaining notes are on the crystal's structure and ground state.", "r²SCAN binds monovalent Cu in oxides too weakly against divalent Cu and the metal, by about 0.1 eV for each Cu atom in our test against measurement. So it makes Cu₂O unstable against CuO and Cu, though the real one is stable.", "r²SCAN+U can choose the wrong magnetic order, or give one to a crystal that really has none."], "caution": "The crystal's structure or ground state is in some doubt; see the notes after the results.", "structure": {"origin_choice": 2, "cell": {"a": 8.162}, "sites": [["Cu", "8a", 0.125, 0.125, 0.125], ["Ni", "16d", 0.5, 0.5, 0.5], ["O", "32e", 0.2602, 0.2602, 0.2602]], "relaxed_in": "r²SCAN+U (U = 2.4 eV on Ni)", "starting_structure": "a calculated one from the Materials Project"}, "values": {"anisotropy_constant_MJ_per_m3": null}, "ground_state": {"method": "r²SCAN+U", "program": "dft", "energy_above_hull_meV_per_atom": 28, "magnetic_order": "ferrimagnetic"}, "notes_on_the_results": {"notes": ["None of the figures below is given as a value, since it is an oxide or a halide that comes out as a metal, which is often false and then spoils the anisotropy.", "Spin–orbit coupling is added to the collinear state by second variation. In r²SCAN the spin moments within atomic spheres are Cu −0.53, Ni 0.89, O −0.08 μB. This calculation leaves out the U, so its moments and gap differ from the ground state's. The net spin moment gives μ₀M = 0.17 T.", "Orbital moments within atomic spheres, in second variation, with the spins along a, and positive where parallel to the atom's spin: Cu 0.069; Ni 0.034; O −0.002 μB.", "The remaining notes are on the crystal's structure and ground state.", "The crystal comes out as a metal with its U, which suits insulators: a U favours moments, and an order of charges or orbitals that would open a gap can be missed."]}, "run_times": {"this_property": ["r²SCAN single point with force-theorem magnetic anisotropy, 2 runs (14 atoms, 7×7×7 k-mesh, spin-polarised): 47 to 48 s each on 4 vCPUs (AMD EPYC)."]}}